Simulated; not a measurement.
{"material": "amorphous Ti₀.₈Al₀.₂O₁.₉ on 3C-SiC", "family": "amorphous insulators on silicon, germanium and other cubic channels", "design": {"channel": "3C-SiC", "host": "Ti", "guest": "Al", "share": 0.2, "nitrogen": 0}, "what": "one periodic stack of amorphous Ti₀.₈Al₀.₂O₁.₉ and 3C-SiC(001), with two interfaces", "formula": "Al6Ti24C60O77Si70", "method": "A stack is periodic, with two abrupt interfaces on 3C-SiC(001), and has no native oxide, interlayer, hydrogen or fixed charge. Both of the channel's faces end in Si. The insulator has just enough extra anions to take the electrons of the faces' cut bonds. The insulator was melted and quenched between the faces by the learned potential PET-MAD, with every mass set to 25 u, under restraints that keep the channel whole, its back bonds free of anions, the anions apart and the film unpolarised. Then r²SCAN relaxed it for up to about eight steps at one k-point, with the channel's inner planes held, and lined up the two sides by the potentials at their atoms. The insulator's edges are medians over 6 cells of the glass alone, which PET-MAD quenched and r²SCAN relaxed. They are from PBE0 with 1/ε∞ of exact exchange, in one snapshot of PET-MAD's zero-point and 300 K vibrations. The channel's edges are HSE06's at r²SCAN's lattice, with the valence edge raised as spin–orbit coupling raises r²SCAN's. The code is our DFT code, but for the channel's lattice and spin–orbit shift and the glass's ε∞, which are VASP's.", "check_against_measurements": {"summary": "This method failed its check, against internal photoemission from one group on 12 channels and photoemission from seven groups on silicon. Between channels, a change in the insulator's conduction edge over the channel's valence edge was 0.68 eV off (root mean square), where 0.5 was allowed and predicting no change gives 0.70. A change of insulator was 0.69 eV off for electrons, against 0.64, and 0.87 for holes, against 0.92. Without silica, both were about twice as far off as predicting no change. Against internal photoemission, the conduction edges of insulators other than silica lay 0.5 eV too low on silicon, on average, and 0.5 eV too high on germanium. Barriers for holes were 0.7 eV too high on average, and Al₂O₃'s and HfO₂'s on silicon 0.9 to 2.3 eV too high. Nine of the alloy channels weren't compared, SiGe among them. The channel's gap, which the barrier for electrons subtracts, is unchecked, as are the density, the permittivity and the bonds.", "properties": {}}, "caveats": ["The potential feels no long-range field, and it sets where the ions near the interface end up, and so the interface's dipole. Melting eight pairs again in r²SCAN moved their mean barriers by up to 0.7 eV, and the standard errors leave that out.", "A stack has a gap if r²SCAN gives it over 0.3 eV at its one k-point. The others are averaged in, and the mean is unsound if they are the majority.", "By our own rule, a cell is partly crystallised if its cations' strongest Bragg peak is over half a perfect crystal's. Glassy ones have 0.15 to 0.4 of it, and some lie between.", "The hybrid's gaps of these glasses can miss those of real films by about 2 eV either way. Silica's is 9.9 eV against a measured 8.9 (Afanas'ev and Stesmans, 2000)."], "this_stack": {"electron_barrier_ev": 1.291, "hole_barrier_ev": 1.209, "r2scan_gap_at_one_k_point_ev": 2.491}, "mean_of_all_stacks": {"electron_barrier_ev": 0.821, "hole_barrier_ev": 1.677, "percent_with_a_gap": 100.0}, "partly_crystallised": false, "strongest_bragg_peak_of_the_cations": 0.34, "mean_atom_of_the_channel_faces": {"bonds_to_insulator_anions": 2.0, "bonds_to_insulator_cations": 0.0, "bonds_along_the_face": 0.0, "share_with_under_four_bonds": 0.0}, "largest_force_left_ev_angstrom": 0.183, "quench_ps": 14.4, "structure_from_learned_potential": {"lattice_angstrom": [[8.708, 4.354, 0.0], [-4.354, 8.708, 0.0], [0.0, 0.0, 30.383]], "sites_fractional": [["Si", 0.0005, 0.0023, 0.4285], ["Si", 0.2981, 0.101, 0.4285], ["Si", 0.1835, 0.3985, 0.4284], ["Si", 0.4817, 0.4965, 0.4267], ["Si", 0.4109, 0.8051, 0.4268], ["Si", 0.7041, 0.901, 0.4289], ["Si", 0.595, 0.1992, 0.4284], ["Si", 0.8902, 0.2979, 0.4278], ["Si", 0.7694, 0.5824, 0.4317], ["Si", 0.1165, 0.7238, 0.4377], ["C", 0.2455, 0.2518, 0.3939], ["C", 0.3518, 0.953, 0.393], ["C", 0.4466, 0.6502, 0.3925], ["C", 0.5412, 0.3474, 0.3932], ["C", 0.6495, 0.0496, 0.3938], ["C", 0.7493, 0.7445, 0.3961], ["C", 0.8403, 0.448, 0.3937], ["C", 0.9469, 0.1498, 0.3934], ["C", 0.0521, 0.851, 0.3952], ["C", 0.141, 0.5582, 0.398], ["Si", 0.097, 0.1997, 0.3579], ["Si", 0.2001, 0.9001, 0.3582], ["Si", 0.2937, 0.6014, 0.3587], ["Si", 0.3951, 0.2984, 0.3574], ["Si", 0.5007, 0.0009, 0.3576], ["Si", 0.6, 0.6989, 0.3579], ["Si", 0.6945, 0.3982, 0.3575], ["Si", 0.7989, 0.0993, 0.3578], ["Si", 0.9011, 0.7968, 0.3597], ["Si", 0.9945, 0.5032, 0.3598], ["C", 0.15, 0.05, 0.3224], ["C", 0.45, 0.15, 0.3224], ["C", 0.35, 0.45, 0.3224], ["C", 0.65, 0.55, 0.3224], ["C", 0.55, 0.85, 0.3224], ["C", 0.85, 0.95, 0.3224], ["C", 0.75, 0.25, 0.3224], ["C", 0.05, 0.35, 0.3224], ["C", 0.95, 0.65, 0.3224], ["C", 0.25, 0.75, 0.3224], ["Si", 0.0, 0.0, 0.2866], ["Si", 0.3, 0.1, 0.2866], ["Si", 0.2, 0.4, 0.2866], ["Si", 0.5, 0.5, 0.2866], ["Si", 0.4, 0.8, 0.2866], ["Si", 0.7, 0.9, 0.2866], ["Si", 0.6, 0.2, 0.2866], ["Si", 0.9, 0.3, 0.2866], ["Si", 0.8, 0.6, 0.2866], ["Si", 0.1, 0.7, 0.2866], ["C", 0.25, 0.25, 0.2508], ["C", 0.35, 0.95, 0.2508], ["C", 0.45, 0.65, 0.2508], ["C", 0.55, 0.35, 0.2508], ["C", 0.65, 0.05, 0.2508], ["C", 0.75, 0.75, 0.2508], ["C", 0.85, 0.45, 0.2508], ["C", 0.95, 0.15, 0.2508], ["C", 0.05, 0.85, 0.2508], ["C", 0.15, 0.55, 0.2508], ["Si", 0.1, 0.2, 0.215], ["Si", 0.2, 0.9, 0.215], ["Si", 0.3, 0.6, 0.215], ["Si", 0.4, 0.3, 0.215], ["Si", 0.5, 1.0, 0.215], ["Si", 0.6, 0.7, 0.215], ["Si", 0.7, 0.4, 0.215], ["Si", 0.8, 0.1, 0.215], ["Si", 0.9, 0.8, 0.215], ["Si", 1.0, 0.5, 0.215], ["C", 0.15, 0.05, 0.1791], ["C", 0.45, 0.15, 0.1791], ["C", 0.35, 0.45, 0.1791], ["C", 0.65, 0.55, 0.1791], ["C", 0.55, 0.85, 0.1791], ["C", 0.85, 0.95, 0.1791], ["C", 0.75, 0.25, 0.1791], ["C", 0.05, 0.35, 0.1791], ["C", 0.95, 0.65, 0.1791], ["C", 0.25, 0.75, 0.1791], ["Si", 0.0, 0.0, 0.1433], ["Si", 0.3, 0.1, 0.1433], ["Si", 0.2, 0.4, 0.1433], ["Si", 0.5, 0.5, 0.1433], ["Si", 0.4, 0.8, 0.1433], ["Si", 0.7, 0.9, 0.1433], ["Si", 0.6, 0.2, 0.1433], ["Si", 0.9, 0.3, 0.1433], ["Si", 0.8, 0.6, 0.1433], ["Si", 0.1, 0.7, 0.1433], ["C", 0.25, 0.25, 0.1075], ["C", 0.35, 0.95, 0.1075], ["C", 0.45, 0.65, 0.1075], ["C", 0.55, 0.35, 0.1075], ["C", 0.65, 0.05, 0.1075], ["C", 0.75, 0.75, 0.1075], ["C", 0.85, 0.45, 0.1075], ["C", 0.95, 0.15, 0.1075], ["C", 0.05, 0.85, 0.1075], ["C", 0.15, 0.55, 0.1075], ["Si", 0.0968, 0.1996, 0.0689], ["Si", 0.2035, 0.9009, 0.0692], ["Si", 0.3018, 0.5993, 0.073], ["Si", 0.3994, 0.299, 0.0729], ["Si", 0.4965, 0.9982, 0.0709], ["Si", 0.5979, 0.7008, 0.0725], ["Si", 0.7007, 0.4009, 0.0726], ["Si", 0.8039, 0.1017, 0.0707], ["Si", 0.901, 0.8026, 0.0729], ["Si", 0.9976, 0.5018, 0.0728], ["C", 0.1524, 0.0502, 0.028], ["C", 0.4475, 0.1516, 0.0359], ["C", 0.3497, 0.4483, 0.0378], ["C", 0.6488, 0.5503, 0.0378], ["C", 0.5465, 0.8472, 0.0347], ["C", 0.8549, 0.9495, 0.0358], ["C", 0.7525, 0.2556, 0.0347], ["C", 0.0417, 0.3555, 0.0349], ["C", 0.9498, 0.6532, 0.0385], ["C", 0.2565, 0.7448, 0.0359], ["Si", 0.0016, 0.9703, 0.9938], ["Si", 0.3021, 0.1343, 0.9945], ["Si", 0.194, 0.4129, 0.0036], ["Si", 0.5031, 0.4876, 0.0034], ["Si", 0.4072, 0.7707, 0.9972], ["Si", 0.701, 0.9025, 0.0029], ["Si", 0.6021, 0.195, 0.0031], ["Si", 0.8869, 0.3366, 0.9966], ["Si", 0.7947, 0.6192, 0.0043], ["Si", 0.1038, 0.6903, 0.0038], ["O", 0.4232, 0.1354, 0.596], ["Ti", 0.3155, 0.5135, 0.5241], ["Ti", 0.2375, 0.9008, 0.678], ["Ti", 0.5367, 0.7808, 0.5377], ["O", 0.5324, 0.3834, 0.7203], ["Ti", 0.5727, 0.7773, 0.6893], ["O", 0.3856, 0.1069, 0.9478], ["O", 0.6155, 0.7411, 0.7456], ["O", 0.5156, 0.7217, 0.5964], ["O", 0.98, 0.2919, 0.7003], ["O", 0.7295, 0.8213, 0.6574], ["O", 0.1782, 0.3062, 0.6176], ["O", 0.7716, 0.4781, 0.7565], ["O", 0.1456, 0.4232, 0.5267], ["Ti", 0.717, 0.8668, 0.8464], ["O", 0.8314, 0.7631, 0.8004], ["O", 0.7213, 0.8022, 0.5191], ["O", 0.4187, 0.9229, 0.5338], ["O", 0.1985, 0.9442, 0.8825], ["Ti", 0.6987, 0.6358, 0.7862], ["O", 0.7948, 0.2208, 0.7627], ["O", 0.6353, 0.6816, 0.8453], ["O", 0.5353, 0.9201, 0.8741], ["O", 0.2112, 0.0885, 0.6822], ["Al", 0.4906, 0.5621, 0.8483], ["O", 0.8763, 0.9526, 0.8705], ["Ti", 0.1603, 0.2657, 0.6763], ["Ti", 0.85, 0.4728, 0.6033], ["O", 0.0415, 0.7489, 0.4846], ["O", 0.2285, 0.9005, 0.6091], ["O", 0.0917, 0.8103, 0.8092], ["O", 0.4462, 0.1514, 0.4535], ["Ti", 0.8782, 0.7102, 0.5216], ["O", 0.4916, 0.6059, 0.6802], ["O", 0.851, 0.9548, 0.4529], ["O", 0.8615, 0.5845, 0.4744], ["Ti", 0.839, 0.1414, 0.9095], ["Ti", 0.1012, 0.2869, 0.5645], ["O", 0.6546, 0.0498, 0.9786], ["O", 0.2525, 0.6862, 0.6553], ["O", 0.2608, 0.6131, 0.5757], ["Ti", 0.3065, 0.0183, 0.5709], ["O", 0.3502, 0.6727, 0.8418], ["Ti", 0.989, 0.8242, 0.7535], ["Al", 0.6303, 0.3362, 0.7692], ["O", 0.9145, 0.2893, 0.5849], ["O", 0.7096, 0.2144, 0.6752], ["Ti", 0.4828, 0.2569, 0.9064], ["O", 0.9017, 0.9732, 0.733], ["Ti", 0.9395, 0.226, 0.8058], ["O", 0.4244, 0.382, 0.5406], ["O", 0.6576, 0.3141, 0.6005], ["O", 0.6199, 0.5364, 0.453], ["Ti", 0.871, 0.8924, 0.6275], ["Ti", 0.4928, 0.0494, 0.8166], ["Ti", 0.7854, 0.1676, 0.6142], ["O", 0.8026, 0.5719, 0.5586], ["Ti", 0.3904, 0.6106, 0.6224], ["O", 0.0277, 0.8221, 0.6557], ["Al", 0.8544, 0.1398, 0.7093], ["O", 0.366, 0.8536, 0.9541], ["O", 0.5461, 0.3394, 0.9753], ["O", 0.4453, 0.4188, 0.6301], ["O", 0.0104, 0.5513, 0.6171], ["O", 0.9382, 0.025, 0.9492], ["O", 0.0386, 0.343, 0.452], ["O", 0.0601, 0.822, 0.9754], ["O", 0.4274, 0.8896, 0.6848], ["O", 0.3778, 0.9243, 0.7926], ["O", 0.655, 0.1912, 0.9051], ["Al", 0.0531, 0.9442, 0.8477], ["O", 0.1498, 0.0518, 0.4527], ["O", 0.743, 0.2488, 0.4534], ["O", 0.9805, 0.6395, 0.7322], ["O", 0.3284, 0.6276, 0.7561], ["O", 0.4711, 0.4281, 0.8871], ["O", 0.0237, 0.3872, 0.787], ["O", 0.1496, 0.5516, 0.9762], ["O", 0.401, 0.1405, 0.8671], ["O", 0.4599, 0.6225, 0.9753], ["O", 0.9065, 0.0719, 0.6523], ["O", 0.554, 0.8544, 0.4531], ["O", 0.2383, 0.2807, 0.9747], ["Ti", 0.9513, 0.4599, 0.7381], ["Ti", 0.6152, 0.3849, 0.6647], ["O", 0.6707, 0.9827, 0.8058], ["O", 0.5222, 0.2039, 0.7882], ["O", 0.759, 0.0124, 0.5881], ["O", 0.2514, 0.3948, 0.7051], ["Ti", 0.107, 0.7149, 0.6112], ["Al", 0.4803, 0.2993, 0.5872], ["Al", 0.3875, 0.5041, 0.7204], ["O", 0.1675, 0.8513, 0.7309], ["O", 0.1668, 0.1252, 0.5465], ["O", 0.5674, 0.481, 0.8017], ["O", 0.448, 0.647, 0.5102], ["Ti", 0.3684, 0.9607, 0.9029], ["O", 0.7563, 0.4985, 0.6571], ["O", 0.9015, 0.2661, 0.9498], ["O", 0.9596, 0.795, 0.5762], ["Ti", 0.283, 0.7601, 0.7944], ["O", 0.2745, 0.7604, 0.4538], ["O", 0.333, 0.4522, 0.4555], ["O", 0.8887, 0.2419, 0.8622], ["O", 0.7474, 0.7592, 0.9766], ["O", 0.8389, 0.4869, 0.976], ["O", 0.0485, 0.0843, 0.8102]]}, "structure_after_r2scan": {"lattice_angstrom": [[8.708, 4.354, 0.0], [-4.354, 8.708, 0.0], [0.0, 0.0, 30.383]], "sites_fractional": [["Si", 0.0032, 0.0014, 0.4287], ["Si", 0.3009, 0.1002, 0.4286], ["Si", 0.1883, 0.3983, 0.429], ["Si", 0.4868, 0.4966, 0.4257], ["Si", 0.4164, 0.8047, 0.4269], ["Si", 0.7075, 0.9003, 0.4283], ["Si", 0.5978, 0.1989, 0.4283], ["Si", 0.8938, 0.2985, 0.4282], ["Si", 0.7746, 0.5826, 0.4311], ["Si", 0.1252, 0.7209, 0.4372], ["C", 0.248, 0.2516, 0.3943], ["C", 0.3541, 0.9524, 0.3933], ["C", 0.4494, 0.6502, 0.3922], ["C", 0.5439, 0.3467, 0.3929], ["C", 0.6517, 0.0496, 0.3937], ["C", 0.7529, 0.7443, 0.3957], ["C", 0.8439, 0.4475, 0.3935], ["C", 0.9492, 0.1497, 0.3939], ["C", 0.0554, 0.8497, 0.3957], ["C", 0.1459, 0.5573, 0.3982], ["Si", 0.0986, 0.2001, 0.3582], ["Si", 0.202, 0.9002, 0.3585], ["Si", 0.2963, 0.6017, 0.3587], ["Si", 0.3967, 0.2985, 0.3576], ["Si", 0.5021, 0.0012, 0.3578], ["Si", 0.6021, 0.699, 0.3579], ["Si", 0.6967, 0.3985, 0.3576], ["Si", 0.8005, 0.0998, 0.358], ["Si", 0.9034, 0.797, 0.3598], ["Si", 0.9972, 0.5029, 0.3599], ["C", 0.15, 0.05, 0.3224], ["C", 0.45, 0.15, 0.3224], ["C", 0.35, 0.45, 0.3224], ["C", 0.65, 0.55, 0.3224], ["C", 0.55, 0.85, 0.3224], ["C", 0.85, 0.95, 0.3224], ["C", 0.75, 0.25, 0.3224], ["C", 0.05, 0.35, 0.3224], ["C", 0.95, 0.65, 0.3224], ["C", 0.25, 0.75, 0.3224], ["Si", 0.0, 0.0, 0.2866], ["Si", 0.3, 0.1, 0.2866], ["Si", 0.2, 0.4, 0.2866], ["Si", 0.5, 0.5, 0.2866], ["Si", 0.4, 0.8, 0.2866], ["Si", 0.7, 0.9, 0.2866], ["Si", 0.6, 0.2, 0.2866], ["Si", 0.9, 0.3, 0.2866], ["Si", 0.8, 0.6, 0.2866], ["Si", 0.1, 0.7, 0.2866], ["C", 0.25, 0.25, 0.2508], ["C", 0.35, 0.95, 0.2508], ["C", 0.45, 0.65, 0.2508], ["C", 0.55, 0.35, 0.2508], ["C", 0.65, 0.05, 0.2508], ["C", 0.75, 0.75, 0.2508], ["C", 0.85, 0.45, 0.2508], ["C", 0.95, 0.15, 0.2508], ["C", 0.05, 0.85, 0.2508], ["C", 0.15, 0.55, 0.2508], ["Si", 0.1, 0.2, 0.215], ["Si", 0.2, 0.9, 0.215], ["Si", 0.3, 0.6, 0.215], ["Si", 0.4, 0.3, 0.215], ["Si", 0.5, 1.0, 0.215], ["Si", 0.6, 0.7, 0.215], ["Si", 0.7, 0.4, 0.215], ["Si", 0.8, 0.1, 0.215], ["Si", 0.9, 0.8, 0.215], ["Si", 1.0, 0.5, 0.215], ["C", 0.15, 0.05, 0.1791], ["C", 0.45, 0.15, 0.1791], ["C", 0.35, 0.45, 0.1791], ["C", 0.65, 0.55, 0.1791], ["C", 0.55, 0.85, 0.1791], ["C", 0.85, 0.95, 0.1791], ["C", 0.75, 0.25, 0.1791], ["C", 0.05, 0.35, 0.1791], ["C", 0.95, 0.65, 0.1791], ["C", 0.25, 0.75, 0.1791], ["Si", 0.0, 0.0, 0.1433], ["Si", 0.3, 0.1, 0.1433], ["Si", 0.2, 0.4, 0.1433], ["Si", 0.5, 0.5, 0.1433], ["Si", 0.4, 0.8, 0.1433], ["Si", 0.7, 0.9, 0.1433], ["Si", 0.6, 0.2, 0.1433], ["Si", 0.9, 0.3, 0.1433], ["Si", 0.8, 0.6, 0.1433], ["Si", 0.1, 0.7, 0.1433], ["C", 0.25, 0.25, 0.1075], ["C", 0.35, 0.95, 0.1075], ["C", 0.45, 0.65, 0.1075], ["C", 0.55, 0.35, 0.1075], ["C", 0.65, 0.05, 0.1075], ["C", 0.75, 0.75, 0.1075], ["C", 0.85, 0.45, 0.1075], ["C", 0.95, 0.15, 0.1075], ["C", 0.05, 0.85, 0.1075], ["C", 0.15, 0.55, 0.1075], ["Si", 0.0979, 0.1998, 0.0689], ["Si", 0.2034, 0.9008, 0.069], ["Si", 0.3021, 0.5991, 0.0728], ["Si", 0.3993, 0.2986, 0.0727], ["Si", 0.497, 0.9981, 0.0709], ["Si", 0.5984, 0.6998, 0.0727], ["Si", 0.7014, 0.4003, 0.0723], ["Si", 0.8041, 0.101, 0.0705], ["Si", 0.9011, 0.802, 0.0728], ["Si", 0.9978, 0.5023, 0.0729], ["C", 0.153, 0.0505, 0.0276], ["C", 0.4478, 0.1514, 0.0356], ["C", 0.3502, 0.4479, 0.0378], ["C", 0.6488, 0.5496, 0.0378], ["C", 0.548, 0.8459, 0.0355], ["C", 0.855, 0.9486, 0.0358], ["C", 0.7544, 0.2548, 0.0339], ["C", 0.0436, 0.3566, 0.0358], ["C", 0.9498, 0.6529, 0.0381], ["C", 0.2568, 0.7448, 0.0356], ["Si", 0.0018, 0.9696, 0.9945], ["Si", 0.3042, 0.1343, 0.9937], ["Si", 0.1947, 0.4124, 0.0037], ["Si", 0.503, 0.4875, 0.0036], ["Si", 0.4107, 0.7702, 0.9983], ["Si", 0.7008, 0.9008, 0.0032], ["Si", 0.6023, 0.1947, 0.0031], ["Si", 0.8923, 0.3376, 0.9973], ["Si", 0.7944, 0.6174, 0.0042], ["Si", 0.1041, 0.6905, 0.0035], ["O", 0.4785, 0.1104, 0.5986], ["Ti", 0.3532, 0.4854, 0.5266], ["Ti", 0.2847, 0.8784, 0.6787], ["Ti", 0.5681, 0.7514, 0.5465], ["O", 0.5947, 0.3384, 0.7206], ["Ti", 0.6179, 0.7459, 0.6832], ["O", 0.3878, 0.1109, 0.9462], ["O", 0.6727, 0.7278, 0.7393], ["O", 0.5542, 0.6916, 0.6063], ["O", 0.0392, 0.2694, 0.7017], ["O", 0.7803, 0.7907, 0.6542], ["O", 0.2342, 0.2902, 0.6239], ["O", 0.8137, 0.4546, 0.7681], ["O", 0.1831, 0.3983, 0.5302], ["Ti", 0.7536, 0.8469, 0.8469], ["O", 0.8733, 0.7441, 0.8004], ["O", 0.7441, 0.7815, 0.5253], ["O", 0.4608, 0.8981, 0.5385], ["O", 0.2294, 0.9318, 0.8826], ["Ti", 0.7417, 0.6271, 0.7837], ["O", 0.854, 0.2068, 0.7601], ["O", 0.6658, 0.6585, 0.8403], ["O", 0.5769, 0.9125, 0.8745], ["O", 0.266, 0.0658, 0.6851], ["Al", 0.5117, 0.5517, 0.8401], ["O", 0.9127, 0.9282, 0.8683], ["Ti", 0.2259, 0.2479, 0.683], ["Ti", 0.8927, 0.444, 0.6051], ["O", 0.0523, 0.7367, 0.4849], ["O", 0.2772, 0.876, 0.6127], ["O", 0.1279, 0.7963, 0.8081], ["O", 0.4493, 0.1504, 0.4534], ["Ti", 0.9025, 0.6886, 0.5229], ["O", 0.5378, 0.5687, 0.6853], ["O", 0.8541, 0.9523, 0.4529], ["O", 0.8652, 0.5784, 0.4745], ["Ti", 0.8613, 0.1529, 0.9114], ["Ti", 0.1547, 0.2661, 0.5711], ["O", 0.6512, 0.0473, 0.9795], ["O", 0.291, 0.6546, 0.6593], ["O", 0.3047, 0.5796, 0.5805], ["Ti", 0.3544, 0.9977, 0.5755], ["O", 0.3812, 0.6729, 0.8402], ["Ti", 0.0296, 0.7988, 0.7524], ["Al", 0.6837, 0.3162, 0.771], ["O", 0.9681, 0.2652, 0.5874], ["O", 0.7659, 0.1826, 0.6739], ["Ti", 0.5023, 0.2561, 0.9052], ["O", 0.9478, 0.9517, 0.7333], ["Ti", 0.988, 0.2117, 0.8067], ["O", 0.4643, 0.3516, 0.5408], ["O", 0.7119, 0.2883, 0.5995], ["O", 0.6249, 0.5371, 0.4517], ["Ti", 0.9226, 0.8655, 0.6264], ["Ti", 0.5396, 0.0324, 0.8197], ["Ti", 0.8393, 0.1394, 0.6144], ["O", 0.8434, 0.5447, 0.5606], ["Ti", 0.4284, 0.5709, 0.6297], ["O", 0.0759, 0.7962, 0.6572], ["Al", 0.9122, 0.1169, 0.708], ["O", 0.3834, 0.8583, 0.9551], ["O", 0.5463, 0.3399, 0.9747], ["O", 0.4977, 0.3843, 0.6309], ["O", 0.0543, 0.5211, 0.6191], ["O", 0.9324, 0.0232, 0.95], ["O", 0.0425, 0.3453, 0.4526], ["O", 0.0616, 0.8229, 0.975], ["O", 0.4739, 0.861, 0.6835], ["O", 0.4183, 0.9246, 0.7914], ["O", 0.6778, 0.1968, 0.908], ["Al", 0.086, 0.9266, 0.847], ["O", 0.1523, 0.0515, 0.4529], ["O", 0.7457, 0.2489, 0.4531], ["O", 0.0128, 0.6099, 0.7324], ["O", 0.3674, 0.6245, 0.7544], ["O", 0.496, 0.4179, 0.8794], ["O", 0.0763, 0.371, 0.7875], ["O", 0.1494, 0.5509, 0.9765], ["O", 0.433, 0.1262, 0.8678], ["O", 0.4595, 0.622, 0.9755], ["O", 0.9632, 0.0454, 0.6517], ["O", 0.5603, 0.8521, 0.4525], ["O", 0.2384, 0.2802, 0.975], ["Ti", 0.9881, 0.4305, 0.7403], ["Ti", 0.6629, 0.3508, 0.6655], ["O", 0.709, 0.9541, 0.8039], ["O", 0.5936, 0.1975, 0.8011], ["O", 0.8137, 0.9856, 0.5874], ["O", 0.3236, 0.3663, 0.714], ["Ti", 0.152, 0.6815, 0.614], ["Al", 0.5346, 0.273, 0.5864], ["Al", 0.4577, 0.4791, 0.7348], ["O", 0.2079, 0.8298, 0.7319], ["O", 0.2161, 0.1046, 0.5513], ["O", 0.5642, 0.4755, 0.788], ["O", 0.477, 0.6271, 0.5156], ["Ti", 0.3951, 0.9564, 0.9034], ["O", 0.8052, 0.4668, 0.66], ["O", 0.9317, 0.2729, 0.9505], ["O", 0.0057, 0.7643, 0.5776], ["Ti", 0.3209, 0.7577, 0.791], ["O", 0.2825, 0.7581, 0.4548], ["O", 0.3413, 0.4507, 0.4561], ["O", 0.9183, 0.2328, 0.8608], ["O", 0.7471, 0.7575, 0.9768], ["O", 0.8362, 0.4838, 0.976], ["O", 0.0968, 0.0722, 0.8122]]}, "definitions": "The barrier for holes is the channel's valence edge less the insulator's, and that for electrons is the insulator's conduction edge less the channel's. By our own rule, the glass's valence edge passes over one filled level for every 20 anions, which in oxides usually puts it 0.2 to 0.7 eV under the highest, and with nitrogen can put it further. Its conduction edge passes over up to as many empty levels that are spread over fewer than ten atoms.", "run_times": ["r²SCAN and HSE06 on the channel's crystal in our DFT code (8 atoms): 9 s on 16 vCPUs (AMD EPYC).", "melt, quench and vibrations of the glass with PET-MAD, 6 runs (116 atoms): 2,775 to 2,867 s each on 4 vCPUs (AMD EPYC).", "r²SCAN relaxation of the glass in our DFT code, 6 runs (116 atoms): 217 to 786 s each on 16 vCPUs (AMD EPYC, Intel Xeon).", "levels of the glass in our DFT code, once with HSE06 and twice with dielectric-dependent PBE0, 6 runs (116 atoms): 371 to 501 s each on 16 vCPUs (AMD EPYC, Intel Xeon).", "melt and quench of the insulator on the channel with PET-MAD, 10 runs (237 atoms): 844 to 1,895 s each on 16 vCPUs (AMD EPYC, Intel Xeon).", "r²SCAN relaxation of the stack in our DFT code, 10 runs (237 atoms): 111 to 315 s each on 16 vCPUs (AMD EPYC, Intel Xeon)."]}